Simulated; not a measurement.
{"formula": "La4Co3C5", "space_group": "C2/m", "property": "orbital make-up of the electronic states", "method": {"name": "r²SCAN, with Löwdin's projections of the states", "program": "our DFT code", "known_error": "In our tests on 61 crystals, our DFT code and VASP agreed within 0.05 eV on a centre and 1 point on a share nine times in ten, but another choice of orbitals often changes a share by 10 to 60% of itself, and typically moves a centre by 0.1 eV, or by 0.3 for an early metal's d and 0.7 for a metal's p."}, "notes": ["Our DFT code projects the states on free atoms' orbitals, made orthogonal by Löwdin's method, and our own script averages over energy, so counts and shares are approximate.", "A shell's centre is the mean energy of the middle 80% of its filled states, over all its element's atoms, and its marks are the means around their 10% and 90% points. Its count includes its share of the bonds, so a formally empty shell has one too.", "Energies are from the Fermi level, and states are counted down to −12 eV, or −17 for La 5d and C 2p. A shell may have gaps between its marks, so its centre is a mean and needn't be a level. Weight in a distant band can pull a mark far out, and the centre too.", "Densities of states are of both spins, and are converged to about 5%, except beside narrow peaks and in dips. Those at the Fermi level are averaged over about 0.1 eV, so beside a steep edge they take in its tail.", "The rest of the states lies in shells that aren't named, such as most elements' outer s, or in no orbital, as between the atoms. Most metals' empty p shells aren't projected on, so their neighbours' counts and shares take in part of that weight.", "The d shell of La is wide enough to take in part of the neighbours' states, so its weight in the filled states and at the Fermi level can be too high.", "The f shell of La is empty in the free atom, so its count is mixed in from other states, and its weight in the filled states and at the Fermi level depends much on the projection.", "The remaining notes are on the crystal's structure and ground state.", "r²SCAN puts the magnetic metals Cr, Fe and Co too low in energy beside many of their compounds, so one that has been made can seem unstable, most of all where that element is among its competing phases.", "r²SCAN can give a metal moments that are too large, or that the real one lacks, and can choose the wrong order."], "structure": {"cell": {"a": 11.659, "b": 3.885, "c": 9.689, "beta": 111.74}, "sites": [["La", "4i", 0.1028, 0, 0.3945], ["La", "4i", 0.2545, 0, 0.8381], ["Co", "2a", 0, 0, 0], ["Co", "4i", 0.4584, 0, 0.1641], ["C", "2b", 0, 0.5, 0], ["C", "4i", 0.3186, 0, 0.3809], ["C", "4i", 0.3988, 0, 0.3109]], "relaxed_in": "r²SCAN", "starting_structure": "a calculated one from the Alexandria database"}, "values": {"filled_shells": {"La 5d": {"electrons_per_atom": 2.0, "centre_eV": -2.57, "lower_mark_eV": -7.4, "upper_mark_eV": -0.3}, "La 4f": {"electrons_per_atom": 0.2, "centre_eV": -1.99, "lower_mark_eV": -5.5, "upper_mark_eV": -0.3}, "Co 3d": {"electrons_per_atom": 7.7, "centre_eV": -1.99, "lower_mark_eV": -4.2, "upper_mark_eV": -0.7}, "C 2p": {"electrons_per_atom": 3.2, "centre_eV": -4.45, "lower_mark_eV": -8.7, "upper_mark_eV": -1.5}}, "states_at_the_fermi_level_per_eV_per_atom": 0.49, "mean_states_per_eV_per_atom_in_ranges_from_the_fermi_level": {"−1.5 to 0 eV": 0.7, "−0.3 to 0 eV": 0.61, "0 to 0.3 eV": 0.51, "0 to 1.5 eV": 0.64}, "shares_at_the_fermi_level_percent": {"La 5d": 37, "Co 3d": 35, "C 2p": 14, "La 4f": 5, "the rest": 9}, "states_at_the_fermi_level_per_eV_per_atom_of_its_element": {"La 5d": 0.55, "La 4f": 0.069, "Co 3d": 0.68, "C 2p": 0.16}}, "ground_state": {"method": "r²SCAN", "program": "our DFT code", "energy_above_hull_meV_per_atom": 45, "magnetic_order": "antiferromagnetic"}, "notes_on_the_results": {"notes": ["Within 1.5 eV of the Fermi level the density of states, per eV and atom and averaged over about 0.1 eV, is highest (1.55) at the lower end of that range. Within 1.5 eV of the Fermi level it is lowest (0.45) at +0.80 eV."]}, "run_times": {"this_property": ["Our DFT code, r²SCAN single point with density of states (24 atoms, 324 k-points, 1,734-point k-mesh for the density of states, spin-polarised): 6.4 min on 16 vCPUs (AMD EPYC)."]}}